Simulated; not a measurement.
{"formula": "Yb2MgRuO6", "space_group": "R-3", "property": "effective masses", "method": {"name": "r²SCAN without spin–orbit coupling or phonons, as the bare bands' conductivity masses, averaged over each edge's carriers at 300 K", "program": "The DFT code and BoltzTraP2 26.3.1"}, "notes": ["A carrier's mass is the harmonic mean over directions.", "The distance to the next band is the least at one k-point, among the states within 0.1 eV of the edge.", "The masses are averaged over magnetic domains.", "Spin–orbit coupling on its heavy atoms can change the masses markedly.", "The moments are held in their order, which a real crystal may have lost at 300 K. Another order, even of nearly the same energy, can halve or double a heavy mass.", "Values are capped at 50 mₑ. A heavier mass is only rough, and the interpolation's noise can make it far too light.", "The remaining notes are on the crystal's structure and ground state.", "r²SCAN binds trivalent Yb too weakly, by about 0.6 eV for each Yb atom beyond its usual error, and divalent YbCl₂ by 0.4, in our tests against measurement. It also puts Yb's filled 4f levels too high, which narrows the gap of a compound of divalent Yb or closes it.", "Beside the open 4f shell of trivalent Ce, Eu or Yb, the gap in r²SCAN usually opens at the 4f levels, and was 4 to 8 times too narrow in our tests on five oxides.", "The magnetic orders were compared without spin–orbit coupling, which is strong on Ru, and can change which is lowest.", "r²SCAN can choose the wrong magnetic order, or give one to a crystal that really has none."], "caution": "Some of these results are doubtful; see the notes after them.", "structure": {"cell": {"a": 5.522, "c": 13.058}, "sites": [["Yb", "6c", 0, 0, 0.2708], ["Mg", "3a", 0, 0, 0], ["Ru", "3b", 0, 0, 0.5], ["O", "18f", 0.0182, 0.4089, 0.2532]], "relaxed_in": "r²SCAN", "starting_structure": "a calculated one from the Alexandria database"}, "values": {"electron_mass_mₑ": "over 50", "electron_masses_by_direction_mₑ": {"in the ab plane": "over 50", "along c": "over 50"}, "electron_density_of_states_mass_mₑ": 26, "effective_density_of_conduction_states_at_300_K_per_cm3": 3.4e+21, "distance_to_the_next_conduction_band_of_its_spin_eV": 0.16, "hole_mass_mₑ": 37, "hole_masses_by_direction_mₑ": {"in the ab plane": 43, "along c": 29}, "hole_density_of_states_mass_mₑ": 18, "effective_density_of_valence_states_at_300_K_per_cm3": 1.9e+21, "distance_to_the_next_valence_band_of_its_spin_eV": 0.48}, "ground_state": {"method": "r²SCAN", "program": "dft", "energy_above_hull_meV_per_atom": 75, "magnetic_order": "antiferromagnetic"}, "notes_on_the_results": {"notes": ["Electrons: 150 mₑ in the ab plane and 59 along c, with a harmonic mean of 100. Their density-of-states mass, with all bands and valleys, is 26.5 mₑ. At the edge's own wavevector, the next band of its spin lies 0.39 eV higher. Among the states within 0.1 eV of the edge, that vertical distance falls to about 0.16 eV.", "The gap of these bands, 0.18 eV, is well under HSE06's, 1.85, but HSE06 can overstate the gaps of such compounds, so either may be the nearer.", "The real crystal may be a metal, without these band edges.", "The magnetic cell is twice as large as the crystal's primitive cell. That folds the bands, so the next band can be the same one, brought from another wavevector."], "on_the_method": {"known_error": "We have no test on magnets or on bands as narrow as its electrons' and holes', whose masses depend strongly on the functional, and whose real carriers often hop as small polarons."}}, "run_times": {"this_property": ["r²SCAN single point with band energies, 5 runs (20 atoms, 500 k-points, spin-polarised): from 69 s to 3.7 min (both of those: bands at 320 k-points) on 16 vCPUs, summing to 12 min.", "BoltzTraP2, band interpolation and Boltzmann transport (20 atoms, 8 bands, 189 irreducible k-points): 4 s on 4 vCPUs (AMD EPYC).", "Together these used 3.2 vCPU-hours."]}}